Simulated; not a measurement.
{"formula": "(NO2)BiF6", "space_group": "Cmmm", "property": "effective masses", "method": {"name": "r²SCAN+rVV10 without spin–orbit coupling or phonons, as the bare bands' conductivity masses, averaged over each edge's carriers at 300 K", "program": "The DFT code and BoltzTraP2 26.3.1"}, "notes": ["A carrier's mass is the harmonic mean over directions.", "The distance to the next band is the least at one k-point, among the states within 0.1 eV of the edge.", "Spin–orbit coupling on its heavy atoms can change the masses markedly.", "Coordinates of k are in the reciprocal axes of the conventional cell.", "The remaining notes are on the crystal's structure and ground state.", "In a crystal of molecules, the gap in r²SCAN+rVV10 was typically 35 to 45% narrower than by G₀W₀ in our tests."], "caution": "Some of these results are doubtful; see the notes after them.", "structure": {"cell": {"a": 6.905, "b": 6.881, "c": 5.709}, "sites": [["Bi", "2a", 0, 0, 0], ["N", "2c", 0.5, 0, 0.5], ["O", "4j", 0, 0.338, 0.5], ["F", "4i", 0, 0.2892, 0], ["F", "8o", 0.1992, 0, 0.2559]], "relaxed_in": "r²SCAN+rVV10", "starting_structure": "a calculated one, made by putting other elements into a structure from the Materials Project or the Crystallography Open Database and relaxing it with the learned potential PET-OMat"}, "values": {"electron_mass_mₑ": 0.99, "electron_masses_by_direction_mₑ": {"along c": 0.87, "along b": 0.99, "along a": 1.2}, "electron_density_of_states_mass_mₑ": 0.95, "effective_density_of_conduction_states_at_300_K_per_cm3": 2.3e+19, "conduction_bottom_at": "Γ", "distance_to_the_next_conduction_band_eV": 0.7, "hole_mass_mₑ": 6.1, "hole_masses_by_direction_mₑ": {"along c": 3.3, "along a": 7.0, "along b": 20}, "hole_density_of_states_mass_mₑ": 9.6, "effective_density_of_valence_states_at_300_K_per_cm3": 7.5e+20, "valence_top_at": "zone-boundary point k = (0.5, 0.5, 0)", "distance_to_the_next_valence_band_eV": 0.02}, "ground_state": {"method": "r²SCAN+rVV10", "program": "dft", "energy_above_hull_meV_per_atom": 0, "magnetic_order": "none"}, "notes_on_the_results": {"on_the_method": {"known_error": "We have no test on crystals of molecules or on bands as narrow as its holes', whose masses depend strongly on the functional, and whose real carriers often hop as small polarons."}}, "run_times": {"this_property": ["r²SCAN+rVV10 single point with band energies (10 atoms, 64 k-points, bands at 75 k-points): 13 s on 4 vCPUs (Intel Xeon).", "r²SCAN+rVV10 single point with band energies, 4 runs (10 atoms, 64 k-points): from 5 s (bands at 141 k-points) to 12 s (bands at 291 k-points) on 16 vCPUs (Intel Xeon), summing to 36 s.", "BoltzTraP2, band interpolation and Boltzmann transport (10 atoms, 6 bands, 467 irreducible k-points): 8 s on 4 vCPUs (Intel Xeon).", "Together these used 11 vCPU-minutes."]}}